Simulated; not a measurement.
{"property": "charge levels of a point defect", "host": "α-quartz SiO₂", "formula": "SiO2", "space_group": "P3_221", "defect": "N on a site of O", "symbol": "N_O", "method": "The defects' values and the gaps are calculated by DFT, and not measured. The main ones are the hybrid HSE06's, with PBE0's and r²SCAN's beside them where those were obtained. The program is the DFT code, a plane-wave PAW code, at 420 eV, with one mean-value k-point in each supercell. In every functional the cell is held at r²SCAN's lattice, and the host's sites and the distances between them are r²SCAN's. At each charge r²SCAN relaxed many starts in the small cell (sites, bonds made or broken, spins and random moves), and the best of those in the main cell. HSE06 then relaxed the best few at the charges that might be stable, with further starts where a carrier might settle on one atom. PBE0, whose gap is wider, relaxed HSE06's lowest states again. Charged cells have Kumagai and Oba's correction (Phys. Rev. B 89, 195205), by our own code, with the static permittivity. Band edges are the perfect crystal's in the same functional, a hybrid's from a coarse mesh plus r²SCAN's change to a fine one, and they aren't shifted to the measured gap. As a check of the size, r²SCAN's lowest structures were relaxed again in the large cell. There is no spin–orbit coupling, dispersion term or vibrational energy. Each run's spin is collinear and fixed. Open shells with no net spin were tried only on dangling bonds in a covalent crystal, or where some moments had turned over by themselves. Holes on separate anions were mostly tried only with parallel spins, so their net spin is undecided.", "known_error": "Against 60 measured levels of pairs, most of them in Si and none a deep one in an oxide, this method's HSE06 missed by 0.09 eV on average and by at most 0.42, so close levels or spins may be in the wrong order, and 14 of the 60 came out metastable or at or beyond a band's edge. Against 18 measured binding energies HSE06 missed by 0.21 eV on average and by at most 0.74, nearly always binding too strongly. Other functionals' values weren't checked against measurements. Levels in wide-gap oxides and nitrides are probably less sure, since they move with the share of exact exchange. The large cell moved about 95% of r²SCAN's levels and bindings by 0.09 eV or less, though it tends to move a layered host's further. Searching 61 defects again, with three times the random moves, found a lower state in HSE06 for 5 of them, by 0.2 to 0.5 eV, and at 7 of 183 stable charges.", "definitions": "Each charge has the lowest sites, shape and spin that were found for it, so a level may join states on unlike sites. Levels are thermodynamic. Stable charges, structures and unlabelled values are HSE06's. A level at or just beyond an edge is of a localised state, and may lie inside the real gap, above all where HSE06's is too narrow. Another functional's values are for the same charges, from its own valence band, and may lie outside its own gap. They're left out where no such state was obtained in it, or its lowest isn't counted. A state isn't counted if a carrier has over 30% of its weight spread on the far half of the atoms, so shallow, hydrogen-like levels are missing, and such a donor or acceptor shows as charged across the gap. Nor is one in which the host breaks down at an extreme charge, by joining its anions with more holes than the parts bring or by further atoms leaving their sites, though most that have a milder charge's shape do count, as do most pairs with v_O at +2. Such states weren't searched in full. A state's energy is its cell's less the perfect cell's, with its electrons exchanged at the valence band's top and no reservoir for its atoms. Its nearest atoms are in Å from its middle. An atom's moment is the spin in its share of the cell, which can be a neighbour's dangling bond's. A small v is a vacancy.", "notes_with_values_in_HSE06_unless_they_name_another_method": [], "band_gap_eV": {"HSE06": 7.78, "PBE0": 8.55, "r2SCAN": 6.6}, "stable_charges_in_HSE06": [1, 0, -1], "charge_transition_levels": [{"transition": "(+1/0)", "above_valence_band_eV": {"HSE06": 1.32, "PBE0": 1.71, "r2SCAN": 0.52, "r2SCAN_in_the_large_cell": 0.52}, "below_conduction_band_in_HSE06_eV": 6.47}, {"transition": "(0/-1)", "above_valence_band_eV": {"HSE06": 3.74, "PBE0": 4.14, "r2SCAN": 2.9, "r2SCAN_in_the_large_cell": 2.91}, "below_conduction_band_in_HSE06_eV": 4.04}], "states": [{"method": "HSE06", "charge": 3, "stable_for_fermi_levels_eV": null, "net_spin_μB": 0, "structure": "One Si lies between the sites, with 3 O at 1.56 to 1.73 Å and 1 N at 1.90 Å. One O lies between the sites, with 1 N at 1.19 Å, 2 Si at 2.61 to 2.69 Å and 9 O at 2.84 to 3.34 Å. One N lies on a 2-fold site of O, with 1 O at 1.19 Å and 2 Si at 1.87 to 1.90 Å. A 2-fold site of O is empty, 3.16 Å from the Si, 1.84 Å from the O and 2.68 Å from the N. A 4-fold site of Si is empty, 1.56 Å from the Si, 1.47 Å from the O and 1.55 Å from the N. The two empty sites are 1.62 Å apart.", "energy_eV": {"HSE06": 185.203}, "of_which_Kumagai_Oba_correction_eV": 3.036}, {"method": "HSE06", "charge": 2, "stable_for_fermi_levels_eV": null, "net_spin_μB": 1, "structure": "One Si lies between the sites, with 3 O at 1.58 to 1.80 Å and 1 N at 1.74 Å. One O lies between the sites, with 1 N at 1.30 Å, 2 Si at 2.45 to 2.67 Å and 4 O at 2.92 to 3.11 Å. One N lies on a 2-fold site of O, with 1 O at 1.30 Å and 2 Si at 1.74 to 1.75 Å. A 2-fold site of O is empty, 3.03 Å from the Si, 1.56 Å from the O and 2.66 Å from the N. A 4-fold site of Si is empty, 1.43 Å from the Si, 1.32 Å from the O and 1.52 Å from the N. The two empty sites are 1.62 Å apart. Its largest moments, in μB, are 0.60 on O and 0.34 on N.", "energy_eV": {"HSE06": 185.735}, "of_which_Kumagai_Oba_correction_eV": 1.304}, {"method": "HSE06", "charge": 1, "stable_for_fermi_levels_eV": [0.0, 1.32], "net_spin_μB": 2, "structure": "One N lies on a 2-fold site of O, with 2 Si at 1.80 to 1.81 Å. Its largest moments, in μB, are 1.75 on N.", "energy_eV": {"HSE06": 184.911}, "of_which_Kumagai_Oba_correction_eV": 0.37, "nearest_atoms": ["N 0.00 0.00 0.00", "Si 0.62 -1.45 0.87", "Si -1.05 0.85 -1.20"]}, {"method": "HSE06", "charge": 0, "stable_for_fermi_levels_eV": [1.32, 3.74], "net_spin_μB": 1, "structure": "One N lies on a 2-fold site of O, with 2 Si at 1.70 to 1.71 Å. Its largest moments, in μB, are 0.88 on N.", "energy_eV": {"HSE06": 186.227}, "of_which_Kumagai_Oba_correction_eV": 0, "nearest_atoms": ["N 0.00 0.00 0.00", "Si 0.51 -1.51 0.60", "Si -1.03 0.55 -1.24"]}, {"method": "HSE06", "charge": -1, "stable_for_fermi_levels_eV": [3.74, 7.78], "net_spin_μB": 0, "structure": "One N lies on a 2-fold site of O, with 2 Si at 1.61 Å.", "energy_eV": {"HSE06": 189.971}, "of_which_Kumagai_Oba_correction_eV": 0.365, "nearest_atoms": ["N 0.00 0.00 0.00", "Si -1.50 0.27 0.52", "Si 0.89 0.53 -1.23"]}], "search": {"charges_tried": [-3, -2, -1, 0, 1, 2, 3, 4, 5], "r2SCAN_relaxations_in_the_small_cell": 547, "r2SCAN_relaxations_in_the_main_cell": 51, "HSE06_relaxations": 18}, "host_crystal": {"lattice": "relaxed in r²SCAN", "primitive_cell_Å": ["4.9208 0.0000 0.0000", "-2.4604 4.2615 0.0000", "0.0000 0.0000 5.4165"], "atoms_Å": ["Si 2.3079 0.0000 3.6110", "Si -1.1539 1.9987 1.8055", "Si 1.3064 2.2628 0.0000", "O -1.0889 3.1153 2.9720", "O 0.3069 1.7608 1.1665", "O 0.7820 3.6469 4.7775", "O 3.2424 0.6146 2.4444", "O 1.3715 1.1462 4.2499", "O 2.7673 2.5007 0.6389"], "static_permittivity_in_r2SCAN_xx_yy_zz": [4.4, 4.4, 4.6], "supercells": {"small": {"atoms": 72, "nearest_image_Å": 10.1}, "main": {"atoms": 144, "nearest_image_Å": 13, "matrix": [[-2, 1, 0], [-2, -3, 0], [2, 1, 2]], "k_point": [0.23, -0.23, -0.25]}, "large": {"atoms": 288, "nearest_image_Å": 16.9}}}, "run_times": ["search of many r²SCAN relaxations, four at a time, in the small cell, 9 runs (72 atoms): 413 to 1,624 s each on 16 vCPUs (AMD EPYC).", "r²SCAN relaxation, in the main cell, 52 runs: 29 to 271 s each on 8 vCPUs (AMD EPYC).", "HSE06 band edges, in the primitive cell (9 atoms): 14 s on 32 vCPUs (AMD EPYC).", "r²SCAN band edges, in the primitive cell, 2 runs (9 atoms): 5 to 16 s each on 32 vCPUs (AMD EPYC).", "HSE06 relaxation, in the main cell, 19 runs: 5 to 19 s each on one H100.", "r²SCAN relaxation, in the large cell: 27 s on 32 vCPUs (AMD EPYC).", "r²SCAN relaxation, in the large cell, 4 runs: 5 to 7 s each on one H100.", "PBE0 relaxation, in the main cell, 5 runs: 5 to 8 s each on one H100.", "PBE0 band edges, in the primitive cell (9 atoms): 12 s on 32 vCPUs (AMD EPYC)."]}